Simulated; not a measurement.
{"formula": "Zn4TeSe3", "space_group": "P-43m", "property": "point defect", "of": {"defect": "Se on Te's site"}, "method": {"name": "r²SCAN+rVV10 supercell at one k-point, searched from several starting structures in PBEsol, corrected for its size, and set against HSE06's band edges, with the energies of the states that are stable or nearly so from a larger supercell of 96 atoms", "program": "VASP 6.6.1, with our DFT code for the band edges and the permittivity, and pydefect 0.10.1 for the correction", "known_error": "This sort of defect wasn't checked systematically, but donors' levels deeper than 0.1 eV were 0.4 eV from measured ones on average, and anion vacancies' 0.6 eV; formation energies were 0.5 eV off for Schottky and Frenkel pairs, nearly all in halides, and a like calculation of neutral oxygen vacancies was 0.8 eV off; those tests had no larger supercell."}, "notes": ["Charges from +2 to −2 were calculated, in a supercell of 48 atoms whose images lie 10.0 Å apart. There, at one mean-value k-point, away from Γ, VASP relaxed 15 defect structures with PBEsol, and then, with r²SCAN+rVV10, the best at each charge that the defect held. A relaxation stops, often at its first step in the second functional, once it is predicted to gain under 4 meV more in the first or 8 meV in the second, and that gain is counted. One that runs out of steps may have up to 50 meV left. The size correction (after Kumagai and Oba) uses a static permittivity of 9.7.", "An electron that might trap itself beside it wasn't sought. Only the nearest neighbours are listed, so longer bonds may be left out.", "The remaining notes are on the crystal's structure and ground state.", "The gap in r²SCAN+rVV10 is typically 20 to 30% too narrow, by our tests.", "With spin–orbit coupling a gap in r²SCAN+rVV10 is usually too narrow, so it needn't be nearer the real one than the gap without."], "caution": "Some of these results are doubtful; see the notes after them.", "values": {"host_band_gap_eV": 2.13, "stable_charges": [0], "transition_levels": [], "formation_energy_with_fermi_level_at_valence_band_top_eV": {"0": -0.12}, "formation_energy_with_fermi_level_in_mid_gap_eV": -0.12, "growth_for_these_energies": {"favours_the_defect": "most", "chemical_potentials_from_elements_at_0_K_eV": {"Se": -1.66, "Te": -1.07}, "in_equilibrium_with": ["the phases into which the crystal would decompose, in its place", "solid ZnSe from the Materials Project"]}}, "structure": {"cell": {"a": 5.754}, "sites": [["Zn", "4e", 0.2591, 0.2591, 0.2591], ["Te", "1a", 0, 0, 0], ["Se", "3c", 0, 0.5, 0.5]], "relaxed_in": "r²SCAN+rVV10", "starting_structure": "an ordered model of a disordered alloy, made by putting other elements into a structure from the Materials Project or the Crystallography Open Database and relaxing it with the learned potential PET-OMat"}, "ground_state": {"method": "r²SCAN+rVV10", "program": "our DFT code", "energy_above_hull_meV_per_atom": 20, "magnetic_order": "none"}, "notes_on_the_results": {"notes": ["Its formation energy is below zero at every Fermi level, so either the crystal takes up this defect in bulk, or a competing phase that would limit it isn't listed.", "Aligned by the mean electrostatic potential, HSE06's valence-band top lies 0.30 eV below r²SCAN+rVV10's, and its conduction-band bottom 0.26 eV above r²SCAN+rVV10's, whose gap is 1.57 eV with the supercell's settings. These values leave out spin–orbit coupling, which narrows the ground state's gap by 0.17 eV. Unless it is said below, a deep level stays put while those edges move, so its depth changes by that edge's shift.", "With r²SCAN+rVV10, VASP also relaxed the states that are stable or nearly so in a larger supercell, of 96 atoms whose images lie 14.1 Å apart, and corrected them likewise. That changed their energies by 0.00 eV at 0. The results include those changes, while the structures and any other state's energy are the first cell's. Counting from the valence-band top, the first cell alone gave no level in the gap.", "The defect is neutral at every Fermi level, with no level in the gap.", "At a charge of 0, it has 4 Zn at 2.45 Å, where Te had 4 Zn at 2.58 Å.", "These energies put the crystal 20 meV per atom above its competing phases of other formulas, which is within the functional's error, so it is taken as level with them, which narrows the chemical potentials' range or fixes them.", "At a charge of −2 at least one starting structure didn't settle, or rearranged the whole cell, and is left out.", "With the Fermi level at the valence-band top, the formation energy is 1.54 eV at a charge of +2, 3.52 eV at −1 and 5.39 eV at −2. By these runs those charges are never stable, and in a larger cell the defect may not keep them."]}, "run_times": {"this_property": ["Our DFT code, r²SCAN single point, 2 runs (8 atoms): 8 s (54 k-points) and 8 s (256 k-points) on 4 vCPUs (AMD EPYC).", "Our DFT code, r²SCAN single point with band energies, 3 runs (8 atoms): from 7 s (54 k-points, bands at 3 k-points) to 10 s (54 k-points, bands at 36 k-points) on 4 vCPUs (AMD EPYC), summing to 25 s.", "Our DFT code, HSE06 single point (8 atoms, 54 k-points): 17 s on 16 vCPUs (AMD EPYC).", "Our DFT code, r²SCAN DFPT Γ-point phonons, permittivity and Born charges with their ground state (8 atoms, 5×5×5 k-mesh, 7×7×7 k-mesh for the density and further k-points of its own for the field's response): 40 s on 16 vCPUs (AMD EPYC).", "pydefect, finite-size charge corrections, 17 runs: 1 to 3 s each on 4 vCPUs (AMD EPYC), summing to 34 s.", "Its runs, timed or not, include those on the perfect crystal, and any on an element, but not those behind its hull of competing phases."]}}